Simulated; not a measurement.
{"formula": "YbHg3", "space_group": "P6_3/mmc", "property": "relaxed structure and formation energy", "method": {"name": "r²SCAN", "program": "our DFT code", "known_error": "On alloys and other crystals with few anions or none in our tests, it missed measured formation enthalpies by 0.05 eV per atom and volumes by 1.5% on average."}, "notes": ["A learned potential took the relaxation's first steps, and DFT finished it. No distortion of lower symmetry was looked for, except any that an order of spins or orbitals brings, so the crystal may be unstable against one.", "The values with spin–orbit coupling rest on a further run, with no atom moved. All the others leave it out. In our tests on six compounds, our DFT code and VASP differed by 0.01 eV per atom on average in the coupling's effect on the formation energy.", "The hull is built from a list of measured and predicted phases of these elements, in the same method. Most of those were relaxed by a learned potential and then loosely by DFT, which in a few left the potential's cell as it was.", "The states at the Fermi level are averaged over about 0.1 eV.", "The formation energy is relative to fcc Yb and solid Hg.", "r²SCAN binds trivalent Yb too weakly, by about 0.6 eV for each Yb atom beyond its usual error, and divalent YbCl₂ by 0.4, in our tests against measurement. It also puts Yb's filled 4f levels too high, which narrows the gap of a compound of divalent Yb or closes it."], "caution": "Some of these results are doubtful; see the notes after them.", "structure": {"cell": {"a": 6.622, "c": 5.043}, "sites": [["Yb", "2c", "1/3", "2/3", 0.25], ["Hg", "6h", 0.8358, 0.6716, 0.25]], "relaxed_in": "r²SCAN", "before_relaxation": {"source": "a calculated one from the Materials Project", "space_group": "P6_3/mmc", "cell": {"a": 6.675, "c": 5.202}, "sites": [["Yb", "2c", "1/3", "2/3", 0.25], ["Hg", "6h", 0.8343, 0.6686, 0.25]]}}, "values": {"formation_energy_eV_per_atom": -0.44, "energy_above_hull_meV_per_atom": 0, "cohesive_energy_eV_per_atom": 1.29, "band_gap_eV": 0.0, "states_at_fermi_level_per_eV_per_atom": 0.54, "unenhanced_sommerfeld_coefficient_mJ_per_K2_per_mol_of_atoms": 1.26, "density_g_per_cm3": 13.44, "volume_Å3_per_atom": 23.94, "magnetic_order": "none", "formation_energy_with_spin_orbit_eV_per_atom": -0.481, "band_gap_with_spin_orbit_eV": 0.0, "states_at_fermi_level_with_spin_orbit_per_eV_per_atom": 0.83, "dimensions_of_bonding": 3, "is_polar": false, "nearest_neighbours_Å": {"Hg–Hg": 3.15, "Yb–Hg": 3.18}, "neighbours": {"Yb": "12 Hg (6 at 3.18 and 6 at 3.31 Å) [anticuboctahedron]", "Hg": "8 Hg (4 at 3.15, 2 at 3.26 and 2 at 3.36 Å) and 4 Yb (2 at 3.18 and 2 at 3.31 Å) [anticuboctahedron]"}, "lowest_mixture_of_other_formulas": [{"formula": "YbHg2", "space_group": "P6/mmm", "share_of_atoms": 0.675, "formation_energy_eV_per_atom": -0.518, "structure_is_from": "the Materials Project"}, {"formula": "YbHg12", "space_group": "Im-3", "share_of_atoms": 0.325, "formation_energy_eV_per_atom": -0.144, "structure_is_by_analogy": true}], "energy_above_that_mixture_meV_per_atom": -43}, "notes_on_the_results": {"notes": ["Another structure of this formula, one built by analogy with a form of CaHg₃, in space group Cmcm, lies 1 meV per atom above the crystal, which counts as a tie, and has nearly the same volume.", "The relaxed crystal is itself among the listed phases, one from the Materials Project, and the Materials Project or the COD lists a sample in its space group.", "No lower state came from starting with parallel or opposed spins.", "Spin–orbit coupling's change in the states at the Fermi level is so large that it may come from a sharp peak in the density of states, and is then unreliable."]}, "run_times": {"relaxation_and_ground_state": ["Our DFT code, r²SCAN single point, 10 runs (8 atoms): from 11 s (189 k-points, light settings) to 74 s (189 k-points, spin-polarised, light settings) on 4 vCPUs (AMD EPYC), summing to 4.9 min.", "Our DFT code, r²SCAN single point, 3 runs (16 atoms, spin-polarised, light settings): from 27 s (108 k-points) to 59 s (126 k-points) on 16 vCPUs (AMD EPYC), summing to 2.3 min.", "Our DFT code, r²SCAN relaxation (8 atoms, 288 k-points, 6 steps): 1.7 min on 4 vCPUs (AMD EPYC).", "Our DFT code, r²SCAN single point with band energies (8 atoms, 288 k-points, bands at 116 k-points): 48 s on 4 vCPUs (AMD EPYC).", "Our DFT code, r²SCAN single point with density of states (8 atoms, 150 k-points, 1,200-point k-mesh for the density of states): 23 s on 4 vCPUs (AMD EPYC).", "Our DFT code, r²SCAN+SOC single point with density of states (8 atoms, 150 k-points, 1,200-point k-mesh for the density of states): 1.9 min on 16 vCPUs (AMD EPYC).", "Together these used 99 vCPU-minutes."]}}